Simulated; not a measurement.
{"formula": "RbKRuF6", "space_group": "P312", "property": "orbital make-up of the electronic states", "method": {"name": "r²SCAN, with Löwdin's projections of the states", "program": "our DFT code", "known_error": "In our tests on 61 crystals, our DFT code and VASP agreed within 0.05 eV on a centre and 1 point on a share nine times in ten, but another choice of orbitals often changes a share by 10 to 60% of itself, and typically moves a centre by 0.1 eV, or by 0.3 for an early metal's d and 0.7 for a metal's p."}, "notes": ["Our DFT code projects the states on free atoms' orbitals, made orthogonal by Löwdin's method, and our own script averages over energy, so counts and shares are approximate.", "A shell's centre is the mean energy of the middle 80% of its filled states, over all its element's atoms, and its marks are the means around their 10% and 90% points. Its count includes its share of the bonds, so a formally empty shell has one too.", "What a shell has below the lowest energy that is counted, as in the 2s bands of N, O and F, is left out, so its count can be short.", "Energies are from the valence-band top, and states are counted down to −12 eV, or −17 for Rb 4p and K 3p. A shell may have gaps between its marks, so its centre is a mean and needn't be a level. Weight in a distant band can pull a mark far out, and the centre too.", "The shares of the highest filled and the lowest empty state are means over any states that are degenerate with them. Those within 0.3 eV can differ, since a flatter band nearby can outweigh that state.", "The rest of the states lies in shells that aren't named, such as most elements' outer s, or in no orbital, as between the atoms. Most metals' empty p shells aren't projected on, so their neighbours' counts and shares take in part of that weight.", "These states are calculated without spin–orbit coupling, which would split Rb 4p.", "The remaining notes are on the crystal's structure and ground state.", "r²SCAN can choose the wrong magnetic order, or give one to a crystal that really has none."], "caution": "The crystal's structure or ground state is in some doubt; see the notes after the results.", "values": {"filled_shells": {"Rb 4p": {"electrons_per_atom": 6.0, "centre_eV": -9.94, "lower_mark_eV": -10.0, "upper_mark_eV": -9.8}, "K 3p": {"electrons_per_atom": 6.0, "centre_eV": -12.57, "lower_mark_eV": -12.6, "upper_mark_eV": -12.5}, "Ru 4d": {"electrons_per_atom": 5.6, "centre_eV": -4.11, "lower_mark_eV": -7.1, "upper_mark_eV": -0.3}, "F 2p": {"electrons_per_atom": 5.6, "centre_eV": -4.71, "lower_mark_eV": -6.6, "upper_mark_eV": -3.4}}, "shares_within_0.3_eV_of_the_valence_band_top_percent": {"Ru 4d": 71, "F 2p": 27, "the rest": 2}, "shares_within_0.3_eV_of_the_conduction_band_bottom_percent": {"Ru 4d": 75, "F 2p": 23, "the rest": 2}, "shares_of_the_highest_filled_state_percent": {"Ru 4d": 70, "F 2p": 28, "the rest": 2}, "shares_of_the_lowest_empty_state_percent": {"Ru 4d": 75, "F 2p": 22, "the rest": 3}, "other_spins_edge_below_the_valence_band_top_eV": 0.72, "other_spins_edge_above_the_conduction_band_bottom_eV": 1.84, "top_and_bottom_have_opposite_spins": false}, "structure": {"cell": {"a": 6.212, "c": 5.419}, "sites": [["Rb", "1a", 0, 0, 0], ["K", "1d", "1/3", "2/3", 0.5], ["Ru", "1f", "2/3", "1/3", 0.5], ["F", "6l", 0.4116, 0.0792, 0.7043]], "relaxed_in": "r²SCAN", "starting_structure": "a calculated one from the Alexandria database"}, "ground_state": {"method": "r²SCAN", "program": "our DFT code", "energy_above_hull_meV_per_atom": 55, "magnetic_order": "ferromagnetic", "kind_of_order_is_decided_in_this_method": false}, "notes_on_the_results": {"notes": ["The highest energy at which Rb 4p holds most of the states is −9.88 eV, and the next band begins 2.55 eV above that. The highest energy at which K 3p holds most of the states is −12.53 eV, and the next band begins 2.55 eV above that.", "The remaining notes are on the crystal's structure and ground state.", "The magnetic order is undecided, since the lowest states are too close to rank with confidence.", "A distortion to a lower symmetry strains the crystal by up to 0.6% and shifts atoms by up to 0.03 Å, which is averaged out in the structure that is given.", "Without a U, the gap in r²SCAN of a compound with moments on an open d shell can be several times too narrow.", "The ground state leaves out spin–orbit coupling, which is strong on Ru, and can change or remove the moments, and with them the order and any gap."]}, "run_times": {"this_property": ["Our DFT code, r²SCAN single point with density of states (9 atoms, 6×6×6 k-mesh, 1,210-point k-mesh for the density of states, spin-polarised): 85 s on 16 vCPUs (Intel Xeon)."]}}